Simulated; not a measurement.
{"formula": "Na2La2Ti3O10", "space_group": "I4/mmm", "property": "quasiparticle band gap", "method": {"name": "G₀W₀ from r²SCAN with the DFT code's correction for the incomplete basis and the self-energy's off-diagonal terms, without phonons or spin–orbit coupling, but for the values that name the coupling", "program": "The DFT code, with the basis correction and the off-diagonal terms from", "known_error": "In our tests on 28 compounds of Ti, V or Cr, G₀W₀ from r²SCAN with the basis correction and the self-energy's diagonal alone missed 9 measured band gaps by 0.3 eV on average (by 6% in the median) and by 0.9 at worst, and was too wide in 7 and too narrow in 2. It lay from 0.27 eV below to 2.61 eV above the 19 measured optical gaps, which excitons can lower, and differed from them by 32% in the median. Spin–orbit coupling was included in 24 of those tests."}, "notes": ["For the gap with spin–orbit coupling, each band edge is moved as the coupling moves it in r²SCAN.", "Excitons absorb light below this gap: by some tens of meV in a covalent semiconductor, by up to several tenths of an eV in an oxide, and by 1 to 4 eV where molecular ions or separate groups, such as NO₂⁻ or VO₄³⁻, hold them.", "Coordinates of k are in the reciprocal axes of the conventional cell."], "structure": {"cell": {"a": 3.843, "c": 28.59}, "sites": [["Na", "4e", 0, 0, 0.2886], ["La", "4e", 0, 0, 0.4246], ["Ti", "2a", 0, 0, 0], ["Ti", "4e", 0, 0, 0.1485], ["O", "4c", 0, 0.5, 0], ["O", "4e", 0, 0, 0.0674], ["O", "4e", 0, 0, 0.2092], ["O", "8g", 0, 0.5, 0.134]], "relaxed_in": "r²SCAN", "starting_structure": "a measured one from the Crystallography Open Database"}, "values": {"band_gap_eV": 3.88, "gap_type": "indirect", "valence_top_at": "zone-boundary point k = (0.5, 0.5, 0)", "conduction_bottom_at": "zone-boundary point k = (0, 0, 1)", "least_direct_gap_eV": 4.05, "least_direct_gap_at": "Γ", "numerical_error_eV": 0.27, "quasiparticle_weight_at_valence_top": 0.75, "quasiparticle_weight_at_conduction_bottom": 0.76, "gap_between_the_same_states_in_r²SCAN_eV": 2.59, "gap_between_the_same_states_with_bare_exchange_eV": 14.6, "band_gap_with_spin_orbit_eV": 3.87, "least_direct_gap_with_spin_orbit_eV": 4.01}, "measured": ["Measured: band gap 3.5 eV (powder)."], "ground_state": {"method": "r²SCAN", "program": "dft", "energy_above_hull_meV_per_atom": 6, "band_gap_eV": 2.59, "magnetic_order": "none"}, "notes_on_the_results": {"notes": ["On 49 k-points, with the screening and the empty bands cut off at 100 eV, G₀W₀'s gap is an unconverged 3.92 eV between the two states that form the edges with the basis correction, but before the bands mix. Extrapolating the mesh, from 25 and 49 points, changes that by +0.01 eV. The DFT code's own correction for the incomplete basis, taken from two further runs on that finer mesh, one without it and one with it and with the program's own choice of bands and screening cutoff, changes it by −0.03 eV. The self-energy's off-diagonal terms, which let the bands mix, are from one more run on that mesh, with more bands, and change the gap by −0.02 eV. An edge lies between the mesh's points, where the correction is interpolated. The numerical error is about ±0.27 eV, mostly from the basis. The basis's share of that error isn't measured for this crystal, but is taken as 40% of the correction, and at least 0.25 eV. That of the mixing is taken as 1% of the gap.", "r²SCAN can mix the empty f levels of La with the d levels, which the off-diagonal terms can undo.", "The weights Z, the gaps between the same states and any remark on the bands' order are for the states before they mix.", "The compact d and f levels of La and Ti converge very slowly with the basis in GW, so where they form a band edge, the gap rests on the DFT code's correction for that basis, and may be off by a few tenths of an eV. Its accuracy isn't established for Ti, where the error may be larger.", "Spin–orbit coupling changes r²SCAN's gap by under 0.02 eV.", "The quasiparticle equation is linearised, but for the off-diagonal terms' effect, which is the difference between its roots with and without them. The weights Z are from the runs without the basis correction.", "The DFT code gives the quasiparticle levels and their correction for the basis, and our own scripts extrapolate them in k-points and interpolate them onto a denser mesh of k-points."]}, "run_times": {"this_property": ["G₀W₀@r²SCAN quasiparticle energies with their ground state (17 atoms, 25 k-points, 547 bands, 100 eV screening cutoff): 2.1 min on 4 vCPUs (Intel Xeon).", "G₀W₀@r²SCAN quasiparticle energies with their ground state (17 atoms, 49 k-points, 547 bands, 100 eV screening cutoff): 30 s on 16 vCPUs (AMD EPYC).", "r²SCAN single point with band energies, 2 runs (17 atoms, 49 k-points): 7 s (bands at 1 k-point) and 9 s (bands at 15 k-points) on 4 vCPUs (Intel Xeon).", "G₀W₀@r²SCAN quasiparticle energies without the basis correction, with their ground state (17 atoms, 49 k-points, 547 bands, 100 eV screening cutoff): 67 s on 4 vCPUs (Intel Xeon).", "G₀W₀@r²SCAN quasiparticle energies with the basis correction, with their ground state (17 atoms, 49 k-points, 402 bands, 100 eV screening cutoff): 69 s on 4 vCPUs (Intel Xeon).", "G₀W₀@r²SCAN quasiparticle energies with the basis correction and off-diagonal terms, with their ground state (17 atoms, 49 k-points, 495 bands, 100 eV screening cutoff): 7.2 min on 4 vCPUs (Intel Xeon).", "r²SCAN+SOC single point with band energies (17 atoms, 49 k-points, with a search for the band edges over many further k-points): 24 s on 16 vCPUs (AMD EPYC).", "Together these used 62 vCPU-minutes."]}}